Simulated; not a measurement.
{"formula": "Zn4GaSn", "space_group": "F-43m", "property": "plasma frequency and Fermi velocity", "method": {"name": "r²SCAN", "program": "The DFT code and BoltzTraP2 26.3.1", "known_error": "In our tests on 28 metals, its plasma frequencies missed the measured ones by 13% in the median and were mostly too high, most of all in the magnets Fe and FeSn, at 1.7 and 2.6 times the measured."}, "notes": ["BoltzTraP2 interpolated the bands from 455 irreducible k-points. The sums over the Fermi surface are at 300 K, without spin–orbit coupling. The plasma frequency is Drude's, unscreened. All electrons are taken to have one mean free path λ, which isn't calculated. Correlations that make electrons heavier are left out.", "The remaining notes are on the crystal's structure and ground state.", "r²SCAN puts grey tin, the reference for Sn, about 0.1 eV per atom too far below white tin, the metal (against the real difference in Mehl et al., arXiv:2010.07168). So a metal's formation energy can be about 0.1 eV too high for each Sn atom, as our fit to measured intermetallics also finds, with a wide scatter. That changes its energy above the hull only where elemental Sn is a competing phase."], "structure": {"cell": {"a": 7.478}, "sites": [["Zn", "16e", 0.6256, 0.6256, 0.6256], ["Ga", "4a", 0, 0, 0], ["Sn", "4c", 0.25, 0.25, 0.25]], "relaxed_in": "r²SCAN", "starting_structure": "a calculated one from the Alexandria database"}, "values": {"plasma_frequency_eV": 10.02, "rms_fermi_velocity_1e5_m_per_s": 14.1, "resistivity_times_mean_free_path_1e-16_ohm_m2": 7.21}, "ground_state": {"method": "r²SCAN", "program": "dft", "energy_above_hull_meV_per_atom": 169, "magnetic_order": "none"}, "notes_on_the_results": {"notes": ["On their own k-mesh, these sums have 0.34 states per eV and atom at the Fermi level."]}, "run_times": {"this_property": ["r²SCAN single point with band energies, 6 runs (6 atoms, 432 k-points): from 10 s (bands at 35 k-points) to 49 s (bands at 320 k-points) on 4 vCPUs, summing to 3.0 min.", "r²SCAN single point with band energies (6 atoms, 432 k-points, bands at 455 k-points): 11 s on 16 vCPUs (AMD EPYC).", "BoltzTraP2, band interpolation and Boltzmann transport, 4 runs (6 atoms, 5 bands): from 12 s (35 irreducible k-points) to 16 s (455 irreducible k-points) on 4 vCPUs (AMD EPYC), summing to 53 s.", "Together these used 18 vCPU-minutes."]}}